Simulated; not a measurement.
{"formula": "Cr5MnSi2", "space_group": "P-4m2", "property": "Bader charges", "method": {"name": "r²SCAN, with Bader's analysis of the density", "program": "our DFT code", "known_error": "In our tests on over 100 crystals, our DFT code's and VASP's mean charges of an element differed by 0.01 e in the median, and by about 0.3 e at most, in perchlorates, where our DFT code's match a calculation with all the electrons."}, "notes": ["Sites are numbered by element in the order of the structure's list, and are given only where an element's atoms differ by 0.05 e or more.", "A Bader charge is not an oxidation state: in a salt it's usually smaller, and in an alloy it also counts how the atoms share the space.", "Our own script averages the atoms' charges, and gives any maximum of the density on a bond between two like atoms of a non-metal or metalloid to those atoms.", "Electrons between the atoms, as in an electride, count as an atom's unless the density has a maximum there.", "The remaining notes are on the crystal's structure and ground state.", "r²SCAN puts the magnetic metals Cr, Fe and Co too low in energy beside many of their compounds, so one that has been made can seem unstable, most of all where that element is among its competing phases.", "r²SCAN can give a metal moments that are too large, or that the real one lacks, and can choose the wrong order."], "caution": "The crystal's structure or ground state is in some doubt; see the notes after the results.", "structure": {"cell": {"a": 4.516, "c": 4.537}, "sites": [["Cr", "1a", 0, 0, 0], ["Cr", "4k", 0.2489, 0.5, 0.2476], ["Mn", "1d", 0, 0, 0.5], ["Si", "2g", 0, 0.5, 0.7473]], "relaxed_in": "r²SCAN", "starting_structure": "a guess, made by putting other elements into another crystal's structure, and relaxing or resizing it with learned potentials"}, "values": {"mean_charges_e": {"Cr": 0.35, "Mn": 0.04, "Si": -0.89}, "charges_of_unlike_sites_e": {"Cr1": 0.4, "Cr2": 0.33}, "mean_basin_volumes_Å3": {"Cr": 10.5, "Mn": 11.1, "Si": 14.4}}, "ground_state": {"method": "r²SCAN", "program": "our DFT code", "energy_above_hull_meV_per_atom": 41, "magnetic_order": "ferrimagnetic"}, "notes_on_the_results": {"notes": ["The remaining notes are on the crystal's structure and ground state.", "In its magnetic order, a distortion strains the crystal by up to 0.2% and shifts atoms by up to 0.02 Å, which is averaged out in the structure that is given."]}, "run_times": {"this_property": ["Our DFT code, r²SCAN single point with Bader charges (8 atoms, 1,008 k-points, spin-polarised): 1.9 min on 16 vCPUs (AMD EPYC)."]}}